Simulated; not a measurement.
{"fragment": "Mo(N(CH3)2)", "formula": "MoC2H6N", "face": "tetragonal MoSi₂(110)", "about": "Part of a network of reactions for the thermal atomic layer deposition of MoSi2 on itself. The slab was cut from the crystal at rev-vdW-DF2's lattice (a = 3.215, c = 7.867 Å), and is 6.8 Å thick, with its lowest 50% of atoms held and Mo and Si outermost. In rev-vdW-DF2 its surface energy is 8% above that of the lowest face that was tried, (112), at chemical potentials midway between those of the film's equilibria with its two neighbouring solids. In rev-vdW-DF2's tests of this slab with Cl, CO and an adatom, a finer k-mesh than the energies' moved an energy of adsorption by up to 0.005 eV (0.2%), a wider cell (where the site was the same) by 0.007 eV (0.3%), and more held layers by 0.04 eV (2.1%), where the percentages are of those energies' mean size. The film is taken to be this form of the crystal, though it may grow in another, or be amorphous.", "method": "Plane-wave PAW DFT. rev-vdW-DF2 made the structures and vibrations, from starts that learned potentials proposed, and r²SCAN+rVV10, optB88-vdW and RPBE are single points on those structures. optB88-vdW is close kin to rev-vdW-DF2, so their agreement shows little, and RPBE has no dispersion, so it binds large fragments too weakly. A star marks what is adsorbed. Each fragment is alone in its cell on a clean face, where a film that grows is crowded and rough. Energies are electronic, with no zero-point energy unless they say so. The slab is Mo28Si56, with its lowest 42 atoms held, in a cell of 1.25 nm² by 25 Å, with a dipole correction. Its k-mesh is 2×2 shifted for structures and 3×3 for energies, which are extrapolated from a Gaussian smearing of 0.2 eV. Each energy had a search for lower electronic states. rev-vdW-DF2's also tested for a magnet, and the other methods have spin only where it found one. Free molecules and solids were relaxed in rev-vdW-DF2 too, in cells and meshes of their own, and each method has one cutoff for them and the slab. Atoms count as bonded within 1.22 times the sum of their covalent radii plus 0.1 Å, and hollows of different stacking aren't told apart. Wavenumbers are with the slab held still, so by the reduced mass the stretch of a bond to one of its atoms is too low, by up to about half where that atom is much the lighter.", "search": "The learned potential PET-MAD relaxed 112 starts, which were made by docking it at random sites. It then tried 64 changes to the lowest. Another learned potential relaxed 144 more starts. DFT relaxed 5 of the proposed structures.", "known_errors": ["Against 9 binding energies of H, O and small molecules on Ru, Rh and Ir, derived from measurements, the mean absolute error was 0.33 eV (29% of the mean size) in rev-vdW-DF2, 0.49 (43%) in r²SCAN+rVV10, 0.33 (29%) in optB88-vdW and 0.29 (25%) in RPBE. In rev-vdW-DF2, all of them were too strong. RPBE's error is mostly that of NH₃ and two alkanes, which it binds too weakly or not at all. In rev-vdW-DF2, 7 differences between them of over 0.2 eV (0.61 on average) were 25% off, and 100% had the right sign. So rev-vdW-DF2 missed our pass mark (0.2 eV and 25%, with differences under 50% off and 85% right in sign). Trends between faces are barely tested. No measured case had a halogen, a precursor or a large ligand, or was on Mo or a compound.", "In all 26 whole reactions that were checked against tabulated enthalpies (of metal halides, carbonyls and RuO₄), all four methods put the way from the gaseous precursor to the film too far uphill, by a mean 1.6 to 1.9 eV a molecule (47% to 57% of the mean size). Their spread doesn't show this error, and how it's shared among the steps is unknown.", "A random 75 early fragments were searched again, about three times as hard and from another seed. In rev-vdW-DF2 that found a state over 0.1 eV lower (3% of a mean formation energy) in 6 of them, by at most 0.8 eV. The larger ones among them had had about 50 to 65 starts on PET-MAD, where later ones have 112."], "formation_energy_eV": {"reaction": "Mo(solid) + 2 CH4(g) + NH3(g) → Mo(N(CH3)2)* + 2.5 H2(g)", "rev-vdW-DF2": 2.36, "r²SCAN+rVV10": 2.64, "optB88-vdW": 2.21, "RPBE": 3.08, "range": "0.87 eV, 34% of their mean size (0.43 eV without RPBE)", "signs": "agree"}, "in_rev-vdW-DF2": {"bonded": "Mo to 1 Mo and 3 Si", "bonds_to_the_slab_Å": {"Mo1–Mo(s)": [2.38], "Mo1–Si(s)": [2.42, 2.52, 3.04]}, "own_bonds_Å": {"Mo1–N6": 1.97, "C2–N6": 1.46, "N6–C7": 1.45}, "bader_charge_e": 0.21, "bader_charges_e": {"Mo1": 0.56, "C2": 0.33, "N6": -1.06, "C7": 0.33}, "work_function_eV": {"clean": 4.45, "with_it": 3.99}, "d_band_centre_of_the_bonded_atoms_when_clean_eV": -0.11, "largest_move_of_a_slab_atom_Å": 0.37, "wavenumbers_cm-1": "29 50 73 97 137 183 201 236 243 306 356 538 927 1022 1046 1101 1140 1219 1377 1399 1412 1425 1432 1444 2871 2878 2922 2929 2966 3024", "poses_and_their_eV_above_it_on_the_structures_mesh": [["Mo to 1 Mo and 3 Si", 0.0], ["Mo to 1 Mo and 3 Si", 0.06], ["Mo to 2 Mo and 2 Si; N to 1 Mo", 0.25]], "structure_Å": "Mo1 0.00 0.00 1.73; C2 1.33 -0.48 4.30; H3 0.96 -0.36 5.33; H4 2.18 -1.19 4.31; H5 1.70 0.49 3.95; N6 0.27 -0.96 3.43; C7 -0.21 -2.28 3.82; H8 -0.60 -2.26 4.85; H9 0.61 -3.02 3.78; H10 -1.02 -2.61 3.15; Si(s) 0.58 1.41 -0.15; Si(s) -2.06 1.56 0.13; Si(s) 1.35 -1.47 0.19; Mo(s) -1.28 -0.90 -0.06"}, "run_times": ["a search for a fragment's poses with the learned potential PET-MAD (94 atoms): 626 s on 16 vCPUs (AMD EPYC).", "relaxations with a learned potential, and not DFT (94 atoms): 29 s on one shared H100.", "rev-vdW-DF2 relaxation of a slab, 6 runs (84 to 94 atoms): 23 to 1,337 s each on 16 vCPUs (AMD EPYC, Intel Xeon).", "rev-vdW-DF2 single point on a slab, with a search for lower electronic states, 3 runs (84 to 94 atoms): 23 to 313 s each on 16 vCPUs (AMD EPYC).", "r²SCAN+rVV10 single point on a slab, with a search for lower electronic states, 2 runs (84 to 94 atoms): 89 to 130 s each on 16 vCPUs (AMD EPYC).", "optB88-vdW single point on a slab, with a search for lower electronic states, 2 runs (84 to 94 atoms): 34 to 100 s each on 16 vCPUs (AMD EPYC, Intel Xeon).", "RPBE single point on a slab, with a search for lower electronic states, 2 runs (84 to 94 atoms): 37 to 71 s each on 16 vCPUs (AMD EPYC, Intel Xeon).", "rev-vdW-DF2 force constants of an adsorbate by finite differences in the DFT code, 2 runs (94 atoms): 405 to 728 s each on 16 vCPUs (AMD EPYC, Intel Xeon)."]}